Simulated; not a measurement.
{"formula": "NaLiCrCl6", "space_group": "P312", "property": "electric field gradients and quadrupole couplings", "method": {"name": "r²SCAN+U (U = 1 eV on Cr)", "program": "dft", "known_error": "In our tests on 74 crystals, none a known magnet or with a U, 83 quadrupole couplings lay typically 10% from the measured ones, but small ones can be far off, and in four salts with nearly degenerate d orbitals Fe's Mössbauer splittings were mostly 1.6 to 3 times too large."}, "notes": ["The gradients are for atoms at rest. Vzz is the tensor's principal value of largest size. A coupling is the size of eQVzz/h, for the isotope's tabulated quadrupole moment Q (Stone, IAEA, INDC(NDS)-0833, 2021).", "The gradients are those of the magnetic state, whose order, uneven filling of the orbitals or slight distortion can give a site a gradient or an asymmetry that the structure's symmetry forbids. Where it makes a site's atoms differ, the largest is given. An NQR line leaves out the hyperfine field of that order, which would split it.", "The remaining notes are on the crystal's structure and ground state.", "r²SCAN+U can choose the wrong magnetic order, or give one to a crystal that really has none."], "caution": "Some of these results are doubtful; see the notes after them.", "structure": {"cell": {"a": 6.316, "c": 5.776}, "sites": [["Na", "1a", 0, 0, 0], ["Li", "1d", "1/3", "2/3", 0.5], ["Cr", "1f", "2/3", "1/3", 0.5], ["Cl", "6l", 0.3726, 0.0224, 0.7299]], "relaxed_in": "r²SCAN+U (U = 1 eV on Cr)", "starting_structure": "a calculated one from the Alexandria database"}, "values": {"sites": {"Na": {"Vzz_1e21_V_per_m2": -0.09, "asymmetry": 0.0, "isotope": "23Na", "quadrupole_coupling_size_MHz": 0.221, "highest_NQR_line_MHz": 0.111}, "Li": {"Vzz_1e21_V_per_m2": 0.01}, "Cr": {"Vzz_1e21_V_per_m2": 2.0, "asymmetry": 0.0, "isotope": "53Cr", "quadrupole_coupling_size_MHz": 7.27, "highest_NQR_line_MHz": 3.63}, "Cl": {"Vzz_1e21_V_per_m2": 10.8, "asymmetry": 0.61, "Vzz_axis": "towards a neighbouring Cr", "isotope": "35Cl", "quadrupole_coupling_size_MHz": 21.4, "highest_NQR_line_MHz": 11.3}}}, "ground_state": {"method": "r²SCAN+U", "program": "dft", "energy_above_hull_meV_per_atom": 88, "magnetic_order": "ferromagnetic"}, "notes_on_the_results": {"notes": ["By Löwdin's projections, Cl's p orbital along the axis of Vzz holds 1.71 electrons, and the two across it 1.88 each on average. These counts move charge from anions to cations, so they compare only between sites with like neighbours, and to about 0.03 electron. In our tests an imbalance of under 0.2 electron followed the gradient poorly.", "At Na, Li and Cr, a coarser mesh of k-points may change the gradient by up to a quarter, or by 0.04 × 10²¹ V/m² where it is small.", "At Li the asymmetry comes out as 0.00, and 7Li's coupling and highest NQR line as 0.011 and 0.006 MHz. Only Vzz is given as a value, and it shows only that the gradient is near zero, since in a metal so small a one may be mostly the k-mesh's noise.", "The remaining notes are on the crystal's structure and ground state.", "The electrons with a U may settle in several states, and this is the lowest that a search found in this cell.", "The crystal comes out as a metal with its U, which suits insulators: a U favours moments, and an order of charges or orbitals that would open a gap can be missed."]}, "run_times": {"this_property": ["r²SCAN+U single point with electric field gradients, 2 runs (9 atoms, spin-polarised): 43 s (1,100 k-points) and 85 s (2,366 k-points) on 16 vCPUs (Intel Xeon).", "r²SCAN+U single point (9 atoms, 576 k-points, spin-polarised): 38 s on 16 vCPUs (Intel Xeon).", "Together these used 44 vCPU-minutes."]}}